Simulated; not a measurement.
{"formula": "Hf2MoCu", "space_group": "Fm-3m", "property": "optical response and colour of a metal", "method": {"name": "r²SCAN", "program": "dft", "known_error": "In our tests on 21 metals, its reflectance near 633 nm missed the measured one by 4 percentage points in the median, but by 19 to 28 in copper, TiN and AuAl₂, and in an earlier test by 38 in VN."}, "notes": ["The spectrum is that of independent particles, without local fields or spin–orbit coupling. The free electrons' damping isn't calculated, but taken as 0.1 eV. The transitions between bands are smeared by 0.1 eV, and their lifetimes, which would smooth peaks and dips, are left out.", "A reflectance is a flat surface's at normal incidence, and the colour is that of its mirror reflection in daylight. They and ε are means over polarisations. The film is free-standing and has that mean ε, and the sunlight is AM1.5G. The sphere is far smaller than the wavelength, and a value for a range is a mean over photon energy. The dip is the lowest clear local minimum from 390 to 750 nm, and its place is only rough.", "r²SCAN puts the filled d bands of Cu too high, so any transitions from them begin too low, in a true metal by some tenths of an eV.", "The lowest plasmon is taken as the first energy at which ε₁ rises through zero with an ε₂ under 2, or under 5 if that zero is sharp. The strongest peak of energy loss can lie far higher. Over 8 eV ε₁ often grazes zero, so the plasmon can be many eV wide, and another zero could have counted. Its energy hasn't been tested against measurement."], "structure": {"cell": {"a": 6.531}, "sites": [["Hf", "8c", 0.25, 0.25, 0.25], ["Mo", "4a", 0, 0, 0], ["Cu", "4b", 0.5, 0.5, 0.5]], "relaxed_in": "r²SCAN", "starting_structure": "a calculated one from the Alexandria database"}, "values": {"unscreened_plasma_energy_of_free_electrons_eV": 4.66, "lowest_plasmon_eV": 13.65, "interband_onset_eV": null, "reflectance_percent": {"450 nm": 44, "550 nm": 61, "633 nm": 62, "650 nm": 63}, "permittivity_at_633_nm": {"ε1": -6.5, "ε2": 24}, "dip_in_reflectance": {"wavelength_nm": 430, "reflectance_percent": 39}, "interband_ε2": {"0.5 eV": 50, "0.75 eV": 69, "1 eV": 53, "1.25 eV": 35, "1.5 eV": 30, "2 eV": 23, "3 eV": 11, "5 eV": 11}, "plasmonic_quality_−ε1/ε2_at_633_nm": 0.28, "colour_CIELAB": {"L*": 82, "a*": -5, "b*": 14, "C*": 15}, "sunlight_absorbed_by_an_opaque_piece_percent": 38, "daylight_through_a_10_nm_film_percent": 22, "absorption_of_a_small_sphere_in_water_um2_per_um3": {"400 to 700 nm": 17, "700 to 1350 nm": 4.1}, "mean_interband_ε2_from_800_to_2500_nm": 49}, "ground_state": {"method": "r²SCAN", "program": "dft", "energy_above_hull_meV_per_atom": 70, "magnetic_order": "none"}, "notes_on_the_results": {"notes": ["The mean ε₁ first rises through zero at 0.60 eV, but with an ε₂ of 69 that is too damped to count as a plasmon. The lowest zero that is sharp, or has little loss, is the plasmon at 13.65 eV.", "Up to 8 eV, the mean ε₂ of the transitions between bands has local peaks of 69 at 0.8 eV and 18 at 3.6 eV. It is already over 1 at 0.3 eV, the lowest energy that is looked at, so no onset is given. A clear window, in which it stays under 1 just above the plasmon, is looked for only where the plasmon lies under 5 eV.", "Between 0.5 and 5 eV, a small sphere of it in water absorbs with its most prominent peak at 2.76 eV, where its cross-section for each volume is 27 μm² per μm³ and ε is −0.73 + 10i. By 5 eV that cross-section has risen further, to 49. The sphere's plasmon needs ε₁ near −3.5 and a small ε₂."]}, "run_times": {"this_property": ["r²SCAN single point with independent-particle optics (4 atoms, 1,024 k-points, 81 bands, k·p interpolation between the k-points): 30 s on 4 vCPUs (AMD EPYC)."]}}